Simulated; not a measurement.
{"material": "amorphous As₂₂Ga₁₈S₆₀", "nominal_atomic_percent": {"As": 22.0, "Ga": 18.0, "S": 60.0}, "how_its_cells_were_made": "A learned potential (a NEP) cooled 6 melts of about 100 atoms (starting temperature 1200 K) at 0.7 K/ps, under 0.3 GPa, and another, PET-MAD, annealed them. VASP, in r²SCAN+rVV10 without spin, then relaxed each glass's atoms and volume at 0 K. The melts were cooled under a load, which was chosen to bring six trial glasses near their measured densities. So fast a quench leaves more disorder than a real glass has, and the composition may really crystallise or unmix.", "cell": "Number 5 of 6. One cell's values scatter about the glass's.", "atoms_in_the_cell": {"As": 22, "Ga": 18, "S": 60}, "structure": {"method": "A learned potential's quench, last relaxed in r²SCAN+rVV10 by our DFT code.", "cubic_cell_side_angstrom": 13.649, "positions_angstrom": {"As": [[7.78, 11.52, 2.97], [12.12, 0.56, 8.99], [11.09, 4.62, 10.56], [1.36, 8.94, 11.74], [2.3, 1.21, 1.33], [3.75, 11.57, 13.25], [4.14, 3.84, 9.86], [10.94, 11.15, 7.8], [12.39, 11.37, 12.32], [2.34, 6.59, 4.81], [7.25, 2.07, 8.39], [4.53, 8.13, 11.38], [8.07, 12.32, 7.89], [5.74, 0.15, 12.01], [1.08, 10.33, 1.12], [11.51, 3.04, 4.05], [12.15, 5.2, 7.56], [3.71, 8.14, 6.36], [6.8, 1.23, 4.98], [6.56, 10.32, 11.48], [9.09, 3.59, 11.77], [10.63, 6.27, 1.59]], "Ga": [[3.82, 1.64, 6.8], [4.86, 7.24, 2.99], [1.48, 3.81, 8.38], [4.04, 3.57, 3.62], [7.31, 9.27, 5.79], [8.01, 7.86, 2.2], [8.78, 12.76, 13.41], [9.0, 7.14, 12.37], [12.7, 6.17, 4.33], [10.57, 13.24, 5.22], [11.46, 1.04, 11.94], [8.99, 1.4, 2.28], [2.57, 10.17, 3.89], [6.7, 8.21, 8.98], [3.65, 13.39, 4.02], [1.86, 5.01, 11.92], [11.62, 8.78, 10.17], [0.63, 3.87, 1.34]], "S": [[6.29, 3.14, 10.12], [5.06, 6.79, 9.68], [11.01, 5.04, 5.55], [1.63, 12.33, 13.65], [0.26, 1.78, 0.61], [11.63, 11.32, 5.67], [0.51, 10.85, 3.18], [9.2, 0.4, 6.84], [2.94, 3.59, 1.63], [2.65, 7.96, 2.89], [5.97, 10.37, 9.32], [10.6, 10.32, 11.48], [3.05, 9.58, 10.42], [13.39, 1.09, 10.82], [13.18, 3.22, 7.46], [10.13, 4.73, 8.55], [2.5, 9.96, 6.15], [13.54, 4.09, 3.58], [8.1, 8.68, 10.89], [0.41, 7.3, 5.69], [7.85, 7.64, 7.19], [11.04, 6.76, 11.4], [4.16, 11.49, 2.92], [9.72, 8.19, 0.62], [4.07, 12.56, 11.19], [6.3, 0.09, 8.65], [10.13, 0.86, 10.12], [1.23, 5.46, 9.83], [6.02, 7.99, 1.25], [0.19, 8.55, 9.92], [12.25, 1.19, 4.93], [2.91, 1.97, 8.92], [7.0, 11.49, 6.09], [2.96, 4.67, 6.8], [9.73, 12.93, 3.07], [8.0, 5.18, 12.81], [10.69, 2.88, 1.6], [8.63, 9.51, 3.81], [12.0, 7.59, 2.78], [5.28, 8.73, 4.78], [11.12, 13.02, 13.47], [8.25, 2.65, 4.04], [7.76, 12.39, 11.37], [8.14, 10.92, 0.86], [10.98, 3.03, 13.16], [12.68, 11.97, 9.04], [5.19, 13.13, 0.43], [1.72, 0.75, 3.43], [8.86, 5.92, 2.96], [2.59, 3.11, 5.46], [3.61, 3.54, 12.0], [12.59, 10.01, 0.43], [2.85, 7.15, 12.57], [11.17, 8.92, 7.97], [5.93, 2.8, 6.54], [5.36, 5.3, 4.03], [7.94, 1.11, 0.35], [3.84, 13.18, 6.24], [0.26, 5.43, 13.46], [5.18, 1.51, 3.35]]}}, "density": {"method": "The volume that VASP's r²SCAN+rVV10 gave after the learned potential's quench.", "known_error": "It was about 4% under the measured density in 32 chalcogenide glasses and films.", "g_per_cm3": 3.15}, "thermal_conductivity": {"method": "Calculated by the harmonic theory of Allen and Feldman, in r²SCAN+rVV10 without spin, by our plane-wave PAW DFT code. That relaxed the cell's atoms again at its volume, to 0.003 eV/Å, and found its force constants by perturbation theory, at 420 eV and Γ. They were interpolated to 4×4×4 wavevectors, with the long-ranged forces of the Born charges. A mode's diffusivity sums its couplings to the others by the heat flux, and we gave that sum's delta function a Gaussian's standard deviation of 0.58 meV, which is four spacings of the lower half of the modes. The modes have Bose–Einstein statistics, and the structure is frozen at every temperature. Anharmonicity, the long free paths of sound waves, any electrons' heat and a film's interfaces are left out.", "known_error": "It usually reads low, and it failed its check on changes. For about 35 chalcogenide glasses and films at room temperature, it gave a median of about 0.75 of the measured value, and 0.6 to 1.15 for eight in ten. Most bulk selenides read about 0.7, as did Ge₂Sb₂Te₅, the best-measured film, while one laboratory's films and two Te-rich glasses mostly read high. It followed the changes among bulk Ge–Ga–Se glasses, but among like tellurides it did worse than assuming none. Other temperatures are unchecked, and many such glasses soften or crystallise below 600 K.", "at_300_k_w_per_m_k": 0.238, "along_x_y_and_z_at_300_k_w_per_m_k": [0.225, 0.228, 0.261], "by_temperature_w_per_m_k": {"100 K": 0.187, "150 K": 0.212, "200 K": 0.226, "250 K": 0.233, "300 K": 0.238, "400 K": 0.243, "500 K": 0.246, "600 K": 0.247}}, "dielectric_response": {"method": "Perturbation theory in r²SCAN+rVV10 by our DFT code, on one shifted k-point, with the ions' part from the harmonic modes at Γ. One soft mode can dominate that part in a cell.", "known_error": "These weren't checked against measurements, and defect levels in a quenched cell's gap can inflate them. In 99 chalcogenide cells the electronic constant was a median 6% above that of a method in VASP, and the static one 9%. In this cell, the program warned that the k-points may be too few for this response.", "electronic_dielectric_constant": 6.0, "static_dielectric_constant": 9.84, "mean_born_charges_e": {"As": 2.04, "Ga": 2.59, "S": -1.52}}, "run_times": ["r²SCAN+rVV10 relaxation, perturbation theory with a field and Allen–Feldman sums in our DFT code (100 atoms): 2,252 s on 16 vCPUs (AMD EPYC)."]}